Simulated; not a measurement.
{"formula": "Hg2GeSiP4", "space_group": "I-4", "property": "refractive index and optical absorption", "method": {"name": "r²SCAN by independent particles, moved to HSE06's gap, without excitons, local fields, phonons or spin–orbit coupling", "program": "dft", "known_error": "In our tests on 54 crystals with direct gaps over 1.2 eV, it missed the refractive index measured below the gap by 3% on average, while Abbe numbers were about a quarter too high, and absorption near the edge was often only half the measured."}, "notes": ["If p, d or f levels of Hg form a band edge, spin–orbit coupling mixes them, which can shrink the spread between polarisations.", "The onsets share the error of HSE06's gap. In our tests on 150 semiconductors to which it gave 1 to 4 eV, HSE06 missed the measured gap by 0.3 eV on average, and was up to about 1 eV too narrow in ionic ones."], "caution": "Some of these results are doubtful; see the notes after them.", "values": {"refractive_index_at_long_wavelengths": 3.44, "electronic_permittivity": 11.9, "refractive_index_at_589_nm": 4.28, "refractive_index_at_589_nm_by_polarisation": {"across c": 4.26, "along c": 4.33}, "birefringence_at_long_wavelengths": 0.042, "birefringence_at_589_nm": 0.072, "abbe_number": null, "onset_of_direct_absorption_at_1_per_μm_eV": 1.66, "onset_above_band_gap_eV": 0.24, "onset_of_direct_absorption_at_10_per_μm_eV": 2.35, "direct_absorption_at_589_nm_per_μm": 4.7, "efficiency_of_an_ideal_solar_cell_0.5_μm_thick_by_direct_absorption_percent": 26.7}, "structure": {"cell": {"a": 5.691, "c": 10.749}, "sites": [["Hg", "2a", 0, 0, 0], ["Hg", "2c", 0, 0.5, 0.25], ["Ge", "2b", 0, 0, 0.5], ["Si", "2d", 0, 0.5, 0.75], ["P", "8g", 0.2124, 0.2562, 0.628]], "relaxed_in": "r²SCAN", "starting_structure": "a calculated one from the Open Quantum Materials Database"}, "ground_state": {"method": "r²SCAN", "program": "dft", "energy_above_hull_meV_per_atom": 4, "magnetic_order": "none"}, "notes_on_the_results": {"notes": ["Every transition is moved up by 0.43 eV, which makes the least direct gap 1.42 eV, as in HSE06. That is also its band gap.", "The transition across r²SCAN's least direct gap, at Γ, is allowed: its Kane energy 2|p|²/m is 3.9 eV, as a mean over polarisations (0.00 across c and 12 along c).", "Some polarisation reaches 1 per μm at 1.46 eV, and at 1.70 eV all of them do, a spread of 0.24 eV. By axis, it is first reached at 1.70 eV across c and 1.46 eV along c.", "Up to 8 eV, the mean ε₂, smoothed, has peaks of 15 at 2.8 eV and 17 at 4.1 eV.", "Light of 589 nm lies above the direct gap, so the index there is the real part of a complex one, which we haven't tested and which can change fast with the wavelength. The mean index rises by 0.7941 from 656 to 486 nm, for an Abbe number of 4.1, which doesn't count, since the crystal absorbs at or near those wavelengths.", "Sunlight (AM1.5G) offers 32.0 mA/cm² above the band gap of 1.42 eV, of which a film 500 nm thick on a mirror, with no reflection at its front, absorbs 25.9. With only the radiative loss of a perfect absorber with that gap, a film's efficiency would be 26.7%.", "The remaining notes are on the crystal's structure and ground state.", "Without spin–orbit coupling, a narrow gap in r²SCAN of a compound of Sb, Te, Hg or Tl can be too wide as well as too narrow."]}, "run_times": {"this_property": ["HSE06 single point with band energies (8 atoms, 5×5×5 k-mesh, bands at 2 k-points): 54 s on 16 vCPUs (AMD EPYC).", "r²SCAN single point with independent-particle optics, 2 runs (8 atoms, 6×6×6 k-mesh): 10 s (1 k-point for the optics, 13 empty bands) and 78 s (34 empty bands) on 4 vCPUs (AMD EPYC).", "Together these used 20 vCPU-minutes."]}}